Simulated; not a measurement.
{"formula": "NiAlCrO4", "space_group": "P4_122", "property": "effective masses", "method": {"name": "r²SCAN+U without spin–orbit coupling or phonons, as the bare bands' conductivity masses, averaged over each edge's carriers at 300 K", "program": "The DFT code and BoltzTraP2 26.3.1"}, "notes": ["A carrier's mass is the harmonic mean over directions.", "The distance to the next band is the least at one k-point, among the states within 0.1 eV of the edge.", "The moments are held in their order, which a real crystal may have lost at 300 K. Another order, even of nearly the same energy, can halve or double a heavy mass.", "These masses can depend strongly on the U, and with the same U two codes differed by a quarter in one of our tests. Real carriers in such a crystal may hop as small polarons, which are left out.", "The remaining notes are on the crystal's structure and ground state.", "In our tests on oxides, the gap in r²SCAN with a U missed measured ones by 0.5 eV on average, and was about as often too wide as too narrow.", "r²SCAN+U can choose the wrong magnetic order, or give one to a crystal that really has none."], "caution": "Some of these results are doubtful; see the notes after them.", "structure": {"cell": {"a": 5.78, "c": 8.155}, "sites": [["Ni", "4a", 0, 0.2463, 0], ["Al", "4c", 0.2511, 0.2511, 0.375], ["Cr", "4b", 0.5, 0.2475, 0], ["O", "8d", 0.0047, 0.2588, 0.7469], ["O", "8d", 0.258, 0.4971, 0.9945]], "relaxed_in": "r²SCAN+U (U = 2.4 eV on Ni and 1 eV on Cr)", "starting_structure": "a calculated one from the Open Quantum Materials Database"}, "values": {"electron_mass_mₑ": 1.9, "electron_masses_by_direction_mₑ": {"in the ab plane": 2.0, "along c": 1.8}, "electron_density_of_states_mass_mₑ": 3.4, "effective_density_of_conduction_states_at_300_K_per_cm3": 1.6e+20, "distance_to_the_next_conduction_band_of_its_spin_eV": 0.0, "hole_mass_mₑ": 17, "hole_masses_by_direction_mₑ": {"in the ab plane": 33, "along c": 8.9}, "hole_density_of_states_mass_mₑ": 20, "effective_density_of_valence_states_at_300_K_per_cm3": 2.2e+21, "distance_to_the_next_valence_band_of_its_spin_eV": 0.0}, "ground_state": {"method": "r²SCAN+U", "program": "dft", "energy_above_hull_meV_per_atom": 0, "magnetic_order": "antiferromagnetic"}, "notes_on_the_results": {"notes": ["Two bands of one spin meet at the valence top.", "The magnetic cell is twice as large as the crystal's primitive cell. That folds the bands, so the next band can be the same one, brought from another wavevector.", "The remaining notes are on the crystal's structure and ground state.", "In rougher runs, whose k-points may differ, another magnetic order has nearly the lowest one's energy, and a gap in r²SCAN+U that is about 0.3 eV narrower."], "on_the_method": {"known_error": "We have no test on magnets or on bands as narrow as its holes', whose masses depend strongly on the functional and the U, and whose real carriers often hop as small polarons."}}, "run_times": {"this_property": ["r²SCAN+U single point with band energies, 8 runs (56 atoms, 96 k-points, spin-polarised): from 57 s (bands at 2 k-points) to 8.5 min (bands at 160 k-points) on 16 vCPUs (AMD EPYC), summing to 36 min.", "BoltzTraP2, band interpolation and Boltzmann transport (56 atoms, 40 bands, 189 irreducible k-points): 6 s on 4 vCPUs (AMD EPYC).", "Together these used 9.6 vCPU-hours."]}}